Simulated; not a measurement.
{"formula": "ScRu2RhGa4", "space_group": "R-3m", "property": "Mössbauer parameters", "of": {"nucleus": "99Ru"}, "method": {"name": "r²SCAN", "program": "dft", "known_error": "In our tests its isomer shifts missed 11 measured ones by 0.06 mm/s on average, of a range of 1.9."}, "notes": ["The parameters are for atoms at rest. Velocities are for the γ ray of 89.4 keV. The coupling is eQVzz, for the excited level's tabulated quadrupole moment Q of +231 mb (Stone, IAEA, INDC(NDS)-0833, 2021).", "The isomer shift is against Ru metal, from the density at the nucleus by a straight line that is fitted to the measured shifts of 11 sites. Four of those are complex ions, which we calculated in salts of our own choice. We haven't compared this nucleus's calculated couplings with measured ones."], "values": {"sites": {"Ru": {"isomer_shift_mm_per_s": -0.48, "quadrupole_coupling_mm_per_s": 0.0, "Vzz_1e21_V_per_m2": -0.041, "asymmetry": 0, "Vzz_axis": "along c (towards a neighbouring Ga)"}}}, "structure": {"cell": {"a": 4.296, "c": 21.739}, "sites": [["Sc", "3a", 0, 0, 0], ["Ru", "6c", 0, 0, 0.2509], ["Rh", "3b", 0, 0, 0.5], ["Ga", "6c", 0, 0, 0.1308], ["Ga", "6c", 0, 0, 0.3833]], "relaxed_in": "r²SCAN", "starting_structure": "a calculated one from the Alexandria database"}, "ground_state": {"method": "r²SCAN", "program": "dft", "energy_above_hull_meV_per_atom": 91, "magnetic_order": "none"}, "notes_on_the_results": {"notes": ["By Löwdin's projections, Ru's d orbitals hold 7.55 electrons, and dxy + dx²−y² − (dxz + dyz)/2 − dz² is +0.01, with z along the axis of Vzz. These counts move charge from anions to cations, so they compare only between sites with like neighbours, and to about 0.03 electron. A positive imbalance makes Vzz more positive, but uneven p orbitals, which aren't counted, often outweigh it."]}, "run_times": {"this_property": ["r²SCAN single point with electric field gradients (8 atoms, 4,000 k-points): 14 s on 16 vCPUs (AMD EPYC).", "r²SCAN single point with electric field gradients (8 atoms, 1,728 k-points): 32 s on 4 vCPUs (Intel Xeon).", "r²SCAN single point (8 atoms, 864 k-points): 13 s on 4 vCPUs (AMD EPYC).", "Together these used 6.7 vCPU-minutes."]}}